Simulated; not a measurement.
{"series": "Binding of L, with a charge of −1, to give Bi(III) with 2 × L, at a net charge of +1", "what_changes": "the ligand L", "about": "These values are gathered from the members' own records, and the series may have further members that aren't given here. A pair of members is compared in the methods that have both. The methods disagree on it if two put it in opposite orders, each by more than any stated margin, and it's otherwise too close to tell if one is within that margin. Signs are counted likewise. A percentage is null where the mean size is within the margin. Agreement between methods doesn't show that they're right.", "quantities": [{"quantity": "log₁₀ K of binding, with 12 outer waters", "methods_and_checks": ["Single points in def2-TZVPD and SMD water, with any CCSD(T) in a local approximation (DLPNO) and near its basis limit, on B3LYP-D4's structures and vibrations of the lowest forms that a learned potential proposed, at 25 °C. Any CCSD(T) has ωB97M-V's outer waters. All methods share their arrangements, which scatter by about 6 kJ/mol a solute, so small differences between members may be chance. Against 553 binding constants that were measured, or follow from measured constants, ωB97M-V's values with 12 outer waters were 2.5 powers of ten off on average (50% of their mean size), with a mean error of +1.8. The other methods' average misses were: PBE0-D3(BJ) 3.3, r²SCAN-D4 2.9, CCSD(T) 2.5 (on 131). Between like-charged cases that differ only in the ion or the ligand, the 2741 changes were off by 67% of their measured mean size, and 92% of the 1754 of a power of ten or more had the right sign. Within one oxidation state, the 2708 changes were off by 67% of their measured mean size, and 92% of the 1736 of a power of ten or more had the right sign. The check of ωB97M-V, whose marks were 2 powers of ten, 50% and 85%, was missed."], "members": [{"member": "5-aminotetrazolate, as CH₂N₅⁻", "note": "[Bi(CH₃N₅)(OH)(H₂O)₄]²⁺ + CH₂N₅⁻ ⇌ [Bi(CH₃N₅)₂(OH)₂(H₂O)₂]⁺ + H₂O.", "ωB97M-V": 2.0, "PBE0-D3(BJ)": 3.9, "r²SCAN-D4": 2.7}, {"member": "acetate, as C₂H₃O₂⁻", "note": "[Bi(C₂H₃O₂)(H₂O)₆]²⁺ + C₂H₃O₂⁻ ⇌ [Bi(C₂H₃O₂)₂(H₂O)₅]⁺ + H₂O. Its record lists a doubt.", "ωB97M-V": 5.1, "PBE0-D3(BJ)": 4.0, "r²SCAN-D4": 4.3}, {"member": "chloride, as Cl⁻", "note": "[BiCl(H₂O)₇]²⁺ + Cl⁻ ⇌ [BiCl₂(H₂O)₆]⁺ + H₂O.", "ωB97M-V": 0.0, "PBE0-D3(BJ)": -0.4, "r²SCAN-D4": -0.6, "CCSD(T)": 2.2}, {"member": "fluoride, as F⁻", "note": "[BiF(H₂O)₇]²⁺ + F⁻ ⇌ [BiF₂(H₂O)₅]⁺ + 2 H₂O.", "ωB97M-V": 3.1, "PBE0-D3(BJ)": 5.5, "r²SCAN-D4": 3.5, "CCSD(T)": 5.5}, {"member": "glycinate, as C₂H₄NO₂⁻", "note": "[Bi(C₂H₅NO₂)(OH)(H₂O)₃]²⁺ + C₂H₄NO₂⁻ ⇌ [Bi(C₂H₄NO₂)₂(H₂O)₄]⁺.", "ωB97M-V": 8.4, "PBE0-D3(BJ)": 7.7, "r²SCAN-D4": 6.5}, {"member": "nitrate, as NO₃⁻", "note": "[Bi(NO₃)(H₂O)₇]²⁺ + NO₃⁻ ⇌ [Bi(NO₃)₂(H₂O)₄]⁺ + 3 H₂O. Its record lists a doubt.", "ωB97M-V": 2.5, "PBE0-D3(BJ)": 3.5, "r²SCAN-D4": 3.2, "CCSD(T)": 5.9}, {"member": "peroxide, as HO₂⁻", "note": "[Bi(H₂O₂)(OH)(H₂O)₄]²⁺ + HO₂⁻ ⇌ [Bi(HO₂)₂(H₂O)₄]⁺ + H₂O.", "ωB97M-V": 6.9, "PBE0-D3(BJ)": 7.5, "r²SCAN-D4": 6.8, "CCSD(T)": 9.7}, {"member": "phosphate, as H₂PO₄⁻", "note": "[Bi(H₂PO₄)(H₂O)₇]²⁺ + H₂PO₄⁻ ⇌ [Bi(H₂PO₄)₂(H₂O)₄]⁺ + 3 H₂O.", "ωB97M-V": 2.4, "PBE0-D3(BJ)": 4.2, "r²SCAN-D4": 1.5}, {"member": "silicate, as H₃SiO₄⁻", "note": "[Bi(H₃SiO₄)(H₂O)₇]²⁺ + H₃SiO₄⁻ ⇌ [Bi(H₃SiO₄)₂(H₂O)₃]⁺ + 4 H₂O. Its record lists a doubt.", "ωB97M-V": 10.2, "PBE0-D3(BJ)": 11.3, "r²SCAN-D4": 8.5}], "agreement": {"margin": 0.5, "all methods": {"on_each_member's_sign": {"agree": 8, "disagree": 1}, "on_each_pair's_order": {"agree": 27, "disagree": 2, "too_close_to_tell": 7}}, "PBE0-D3(BJ) against ωB97M-V": {"on_each_member's_sign": {"agree": 8, "disagree": 0, "too_close_to_tell": 1}, "on_each_pair's_order": {"agree": 28, "disagree": 1, "too_close_to_tell": 7}, "mean_difference": 0.733, "mean_absolute_difference_as_percent_of_the_mean_size": 27.1, "mean_absolute_difference_in_changes_between_members_as_percent_of_their_mean_size": 37.3}, "r²SCAN-D4 against ωB97M-V": {"on_each_member's_sign": {"agree": 8, "disagree": 0, "too_close_to_tell": 1}, "on_each_pair's_order": {"agree": 31, "disagree": 0, "too_close_to_tell": 5}, "mean_difference": -0.467, "mean_absolute_difference_as_percent_of_the_mean_size": 19.2, "mean_absolute_difference_in_changes_between_members_as_percent_of_their_mean_size": 29.2}, "CCSD(T) against ωB97M-V": {"on_each_member's_sign": {"agree": 3, "disagree": 0, "too_close_to_tell": 1}, "on_each_pair's_order": {"agree": 5, "disagree": 0, "too_close_to_tell": 1}, "mean_difference": 2.7, "mean_absolute_difference_as_percent_of_the_mean_size": 86.4, "mean_absolute_difference_in_changes_between_members_as_percent_of_their_mean_size": 18.8}}}, {"quantity": "log₁₀ K of binding, with no outer waters", "methods_and_checks": ["Single points in def2-TZVPD and SMD water, with any CCSD(T) in a local approximation (DLPNO) and near its basis limit, on B3LYP-D4's structures and vibrations of the lowest forms that a learned potential proposed, at 25 °C. Each species' form was chosen by ωB97M-V, allowing for outer waters, and so needn't be its lowest without them, or in another method. Against 553 binding constants that were measured, or follow from measured constants, ωB97M-V's values with no outer waters were 9.3 powers of ten off on average (185% of their mean size), with a mean error of +9.3. The other methods' average misses were: PBE0-D3(BJ) 10.0, r²SCAN-D4 10.1, LC-ωPBE-D3(BJ) 10.4, CCSD(T) 9.1 (on 188). Between like-charged cases that differ only in the ion or the ligand, the 2741 changes were off by 121% of their measured mean size, and 93% of the 1754 of a power of ten or more had the right sign. Within one oxidation state, the 2708 changes were off by 120% of their measured mean size, and 93% of the 1736 of a power of ten or more had the right sign. The check of ωB97M-V, whose marks were 2 powers of ten, 50% and 85%, was missed."], "members": [{"member": "5-aminotetrazolate, as CH₂N₅⁻", "note": "[Bi(CH₃N₅)(OH)(H₂O)₅]²⁺ + CH₂N₅⁻ ⇌ [Bi(CH₃N₅)₂(OH)₂(H₂O)]⁺ + 3 H₂O.", "ωB97M-V": 8.3, "PBE0-D3(BJ)": 10.5, "r²SCAN-D4": 9.1, "LC-ωPBE-D3(BJ)": 11.3}, {"member": "acetate, as C₂H₃O₂⁻", "note": "[Bi(C₂H₃O₂)(H₂O)₆]²⁺ + C₂H₃O₂⁻ ⇌ [Bi(C₂H₃O₂)₂(H₂O)₅]⁺ + H₂O. Its record lists a doubt.", "ωB97M-V": 8.2, "PBE0-D3(BJ)": 8.2, "r²SCAN-D4": 8.8, "LC-ωPBE-D3(BJ)": 7.6}, {"member": "chloride, as Cl⁻", "note": "[BiCl(H₂O)₇]²⁺ + Cl⁻ ⇌ [BiCl₂(H₂O)₆]⁺ + H₂O.", "ωB97M-V": 8.8, "PBE0-D3(BJ)": 9.7, "r²SCAN-D4": 9.5, "LC-ωPBE-D3(BJ)": 9.1, "CCSD(T)": 10.9}, {"member": "fluoride, as F⁻", "note": "[BiF(H₂O)₇]²⁺ + F⁻ ⇌ [BiF₂(H₂O)₅]⁺ + 2 H₂O.", "ωB97M-V": 19.6, "PBE0-D3(BJ)": 19.7, "r²SCAN-D4": 20.1, "LC-ωPBE-D3(BJ)": 19.7, "CCSD(T)": 22.1}, {"member": "glycinate, as C₂H₄NO₂⁻", "note": "[Bi(C₂H₅NO₂)(OH)(H₂O)₃]²⁺ + C₂H₄NO₂⁻ ⇌ [Bi(C₂H₄NO₂)₂(H₂O)₃]⁺ + H₂O.", "ωB97M-V": 13.4, "PBE0-D3(BJ)": 14.7, "r²SCAN-D4": 12.9, "LC-ωPBE-D3(BJ)": 14.6}, {"member": "nitrate, as NO₃⁻", "note": "[Bi(NO₃)(H₂O)₇]²⁺ + NO₃⁻ ⇌ [Bi(NO₃)₂(H₂O)₄]⁺ + 3 H₂O. Its record lists a doubt.", "ωB97M-V": 2.6, "PBE0-D3(BJ)": 2.6, "r²SCAN-D4": 2.7, "LC-ωPBE-D3(BJ)": 3.3, "CCSD(T)": 6.0}, {"member": "peroxide, as HO₂⁻", "note": "[Bi(H₂O₂)(OH)(H₂O)₄]²⁺ + HO₂⁻ ⇌ [Bi(HO₂)₂(H₂O)₄]⁺ + H₂O.", "ωB97M-V": 17.2, "PBE0-D3(BJ)": 17.9, "r²SCAN-D4": 19.4, "LC-ωPBE-D3(BJ)": 16.6, "CCSD(T)": 20.0}, {"member": "phosphate, as H₂PO₄⁻", "note": "[Bi(H₂PO₄)(H₂O)₇]²⁺ + H₂PO₄⁻ ⇌ [Bi(H₂PO₄)₂(H₂O)₄]⁺ + 3 H₂O.", "ωB97M-V": 10.5, "PBE0-D3(BJ)": 11.4, "r²SCAN-D4": 10.1, "LC-ωPBE-D3(BJ)": 12.3}, {"member": "silicate, as H₃SiO₄⁻", "note": "[Bi(H₃SiO₄)(H₂O)₇]²⁺ + H₃SiO₄⁻ ⇌ [Bi(H₃SiO₄)₂(H₂O)₃]⁺ + 4 H₂O. Its record lists a doubt.", "ωB97M-V": 18.4, "PBE0-D3(BJ)": 19.0, "r²SCAN-D4": 17.2, "LC-ωPBE-D3(BJ)": 20.7}], "agreement": {"margin": 0.5, "all methods": {"on_each_member's_sign": {"agree": 9, "disagree": 0}, "on_each_pair's_order": {"agree": 32, "disagree": 2, "too_close_to_tell": 2}}, "PBE0-D3(BJ) against ωB97M-V": {"on_each_member's_sign": {"agree": 9, "disagree": 0}, "on_each_pair's_order": {"agree": 34, "disagree": 0, "too_close_to_tell": 2}, "mean_difference": 0.744, "mean_absolute_difference_as_percent_of_the_mean_size": 6.3, "mean_absolute_difference_in_changes_between_members_as_percent_of_their_mean_size": 12.1}, "r²SCAN-D4 against ωB97M-V": {"on_each_member's_sign": {"agree": 9, "disagree": 0}, "on_each_pair's_order": {"agree": 33, "disagree": 1, "too_close_to_tell": 2}, "mean_difference": 0.311, "mean_absolute_difference_as_percent_of_the_mean_size": 6.5, "mean_absolute_difference_in_changes_between_members_as_percent_of_their_mean_size": 16.7}, "LC-ωPBE-D3(BJ) against ωB97M-V": {"on_each_member's_sign": {"agree": 9, "disagree": 0}, "on_each_pair's_order": {"agree": 33, "disagree": 1, "too_close_to_tell": 2}, "mean_difference": 0.911, "mean_absolute_difference_as_percent_of_the_mean_size": 9.9, "mean_absolute_difference_in_changes_between_members_as_percent_of_their_mean_size": 22.6}, "CCSD(T) against ωB97M-V": {"on_each_member's_sign": {"agree": 4, "disagree": 0}, "on_each_pair's_order": {"agree": 6, "disagree": 0}, "mean_difference": 2.7, "mean_absolute_difference_as_percent_of_the_mean_size": 22.4, "mean_absolute_difference_in_changes_between_members_as_percent_of_their_mean_size": 7.1}}}, {"quantity": "the product's shortest bond from the centre to that ligand, in Å", "methods_and_checks": ["B3LYP-D4 in C-PCM water, with no outer waters. Each species' form was chosen by ωB97M-V, allowing for outer waters, and so needn't be its lowest without them, or in another method."], "members": [{"member": "5-aminotetrazolate, as CH₂N₅⁻", "note": "In [Bi(CH₃N₅)₂(OH)₂(H₂O)]⁺.", "B3LYP-D4": 2.515}, {"member": "acetate, as C₂H₃O₂⁻", "note": "In [Bi(C₂H₃O₂)₂(H₂O)₅]⁺.", "B3LYP-D4": 2.323}, {"member": "chloride, as Cl⁻", "note": "In [BiCl₂(H₂O)₆]⁺.", "B3LYP-D4": 2.639}, {"member": "fluoride, as F⁻", "note": "In [BiF₂(H₂O)₅]⁺.", "B3LYP-D4": 2.136}, {"member": "glycinate, as C₂H₄NO₂⁻", "note": "In [Bi(C₂H₄NO₂)₂(H₂O)₃]⁺.", "B3LYP-D4": 2.265}, {"member": "nitrate, as NO₃⁻", "note": "In [Bi(NO₃)₂(H₂O)₄]⁺.", "B3LYP-D4": 2.561}, {"member": "peroxide, as HO₂⁻", "note": "In [Bi(HO₂)₂(H₂O)₄]⁺.", "B3LYP-D4": 2.215}, {"member": "phosphate, as H₂PO₄⁻", "note": "In [Bi(H₂PO₄)₂(H₂O)₄]⁺.", "B3LYP-D4": 2.19}, {"member": "silicate, as H₃SiO₄⁻", "note": "In [Bi(H₃SiO₄)₂(H₂O)₃]⁺.", "B3LYP-D4": 2.126}]}]}